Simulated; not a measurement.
{"formula": "V2Mn3Ru3", "space_group": "R3m", "property": "relaxed structure and formation energy", "method": {"name": "r²SCAN", "program": "dft", "known_error": "On magnetic metals in our tests, it missed measured formation enthalpies by 0.08 eV per atom and volumes by 2% on average. Its competing phases and elements may have used any of our builds. Put on one zero, their energies agreed within 0.13 meV per atom in nine of ten, but about one magnetic run in fifty ended in another state."}, "notes": ["A learned potential took the relaxation's first steps, and DFT finished it. No distortion of lower symmetry was looked for, except any that an order of spins or orbitals brings, so the crystal may be unstable against one.", "The hull is built from a list of measured and predicted phases of these elements, in the same method. Most of those were relaxed by a learned potential and then loosely by DFT, which in a few left the potential's cell as it was.", "In our tests the cohesive energies of 22 transition metals missed by 0.4 eV per atom on average, and a compound carries its elements' errors in proportion.", "The states at the Fermi level are averaged over about 0.1 eV.", "A label such as V1 counts that element's sites, in the structure's order.", "The formation energy is relative to bcc V, antiferromagnetic δ-Mn (lower in r²SCAN than its usual form) and hcp Ru.", "Our list of phases has no other structure of this formula, so none was compared.", "r²SCAN can give a metal moments that are too large, or that the real one lacks, and can choose the wrong order.", "r²SCAN's large moments on Mn made several metals' volumes over 5% too large in our tests."], "values": {"formation_energy_eV_per_atom": -0.228, "energy_above_hull_meV_per_atom": 39, "cohesive_energy_eV_per_atom": 4.97, "band_gap_eV": 0.0, "states_at_fermi_level_per_eV_per_atom": 0.57, "unenhanced_sommerfeld_coefficient_mJ_per_K2_per_mol_of_atoms": 1.35, "density_g_per_cm3": 8.78, "volume_Å3_per_atom": 13.47, "magnetic_order": "ferrimagnetic", "kind_of_order_is_decided_in_this_method": true, "net_moment_μB_per_formula_unit": 6.84, "dimensions_of_bonding": 3, "is_polar": true, "nearest_neighbours_Å": {"Mn–Ru": 2.56, "V–Ru": 2.57, "Mn–Mn": 2.58}, "neighbours": {"V1": "7 Ru (4 at 2.58 and 3 at 2.62 Å) and 7 Mn (1 at 2.60, 3 at 2.98 and 3 at 3.03 Å)", "V2": "5 Ru (1 at 2.57, 3 at 2.59 and 1 at 2.61 Å) and 9 Mn (3 at 2.61, 3 at 2.98 and 3 at 3.00 Å)", "Mn1": "4 Mn (3 at 2.58 and 1 at 2.61 Å), 4 V (1 at 2.60 and 3 at 2.61 Å) and 6 Ru (3 at 2.96 and 3 at 3.00 Å)", "Mn2": "7 Ru (3 at 2.60, 3 at 2.61 and 1 at 2.64 Å), 1 Mn at 2.61 Å and 6 V at 2.98 Å", "Mn3": "5 Ru (1 at 2.56, 1 at 2.58 and 3 at 2.59 Å), 3 Mn at 2.58 Å and 6 V (3 at 3.00 and 3 at 3.03 Å)", "Ru1 and Ru3": "4 V at 2.57 to 2.62 Å, 7 Mn (4 at 2.56 to 2.64 and 3 at 2.96 to 3.00 Å) and 3 Ru at 3.00 to 3.03 Å", "Ru2": "4 V (3 at 2.58 and 1 at 2.61 Å), 4 Mn (1 at 2.58 and 3 at 2.61 Å) and 6 Ru (3 at 3.00 and 3 at 3.03 Å)"}, "lowest_mixture_of_other_formulas": [{"formula": "V2MnRu3", "space_group": "P4/mmm", "share_of_atoms": 0.6, "formation_energy_eV_per_atom": -0.332, "structure_is_from": "OQMD"}, {"formula": "Mn3Ru", "space_group": "P4/mmm", "share_of_atoms": 0.3, "formation_energy_eV_per_atom": -0.151, "structure_is_from": "our own calculations"}, {"formula": "VMn", "space_group": "Pm-3m", "share_of_atoms": 0.1, "formation_energy_eV_per_atom": -0.224, "structure_is_from": "the Materials Project"}], "energy_above_that_mixture_meV_per_atom": 39}, "structure": {"cell": {"a": 4.241, "c": 20.76}, "sites": [["V", "3a", 0, 0, 0], ["V", "3a", 0, 0, 0.5023], ["Mn", "3a", 0, 0, 0.1253], ["Mn", "3a", 0, 0, 0.2511], ["Mn", "3a", 0, 0, 0.7524], ["Ru", "3a", 0, 0, 0.3784], ["Ru", "3a", 0, 0, 0.6281], ["Ru", "3a", 0, 0, 0.8757]], "relaxed_in": "r²SCAN", "before_relaxation": {"source": "a calculated one from the Alexandria database", "space_group": "R3m", "cell": {"a": 4.216, "c": 20.607}, "sites": [["V", "3a", 0, 0, 0], ["V", "3a", 0, 0, 0.4957], ["Mn", "3a", 0, 0, 0.1211], ["Mn", "3a", 0, 0, 0.2448], ["Mn", "3a", 0, 0, 0.7498], ["Ru", "3a", 0, 0, 0.3731], ["Ru", "3a", 0, 0, 0.6234], ["Ru", "3a", 0, 0, 0.8721]]}}, "run_times": {"relaxation_and_ground_state": ["The learned potential PET-OMat, first guess at the structure, which DFT may not use (8 atoms): 9 s on 4 vCPUs (AMD EPYC).", "r²SCAN single point (8 atoms, 108 k-points, spin-polarised): 38 s on 4 vCPUs (AMD EPYC).", "r²SCAN relaxation, 5 runs (spin-polarised): from 19 s (16 atoms, 196 k-points, 6 steps) to 39 s (16 atoms, 168 k-points, 6 steps) on 16 vCPUs (AMD EPYC), summing to 2.1 min.", "r²SCAN single point, 9 runs (8 atoms, spin-polarised): from 14 s (500 k-points, light settings) to 58 s (864 k-points) on 4 vCPUs, summing to 4.8 min.", "r²SCAN single point, 12 runs (16 atoms, spin-polarised, light settings): from 10 s (256 k-points) to 32 s (250 k-points) on 16 vCPUs, summing to 4.0 min.", "r²SCAN single point with band energies (8 atoms, 864 k-points, bands at 213 k-points, spin-polarised): 23 s on 16 vCPUs (AMD EPYC).", "Together these used 2.1 vCPU-hours."]}}